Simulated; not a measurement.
{"formula": "FeScO3", "space_group": "R3c", "property": "altermagnetism and spin splitting", "method": {"name": "r²SCAN+U (U = 2.5 eV on Fe)", "program": "dft", "known_error": "Its classing of a given order agreed with a second analysis for all 137 antiferromagnets in our tests, and r²SCAN overstated the largest splitting by 40% in the one metal that we set against photoemission (Yang et al., arXiv:2405.12575)."}, "notes": ["In the calculated order, spins are opposed in all of the Fe–Fe pairs at 3.80 Å and in none at 5.20 Å. The real crystal's pattern can be another.", "A mean splitting is over a k-mesh with points where symmetry allows no splitting, which in our tests made it typically 5% too low, and can hide most of a small one.", "The search can miss an order that alternates from cell to cell, which would be no altermagnet. In our tests on 166 altermagnets that such a search had put below all other sorts of order, a missed one cut that lead by over 25% in a quarter of them, and lay below the altermagnet in two.", "The remaining notes are on the crystal's structure and ground state.", "The measured crystal that matches it was made under high pressure, and may be only metastable at normal pressure.", "Another structure of this formula, one from the Materials Project in space group P6_3cm, lies 8 meV per atom below the crystal.", "A real form can lie above another if it is made at high pressure or temperature. DFT can also misrank two forms, as r²SCAN puts rutile above anatase, and hcp Co above bcc.", "In our tests on oxides, the gap in r²SCAN with a U missed measured ones by 0.5 eV on average, and was about as often too wide as too narrow.", "r²SCAN+U can choose the wrong magnetic order, or give one to a crystal that really has none."], "structure": {"cell": {"a": 5.202, "c": 13.935}, "sites": [["Fe", "6a", 0, 0, 0], ["Sc", "6a", 0, 0, 0.2113], ["O", "18b", 0.0194, 0.3104, 0.1036]], "relaxed_in": "r²SCAN+U (U = 2.5 eV on Fe)", "starting_structure": "a measured one from the Crystallography Open Database"}, "values": {"is_altermagnet": true, "largest_spin_moment_within_a_sphere_μB": 3.91, "wave_type": "g", "mean_splitting_in_the_top_1_eV_of_filled_states_eV": 0.028, "mean_splitting_in_the_bottom_1_eV_of_empty_states_eV": 0.014, "largest_splitting_in_those_filled_states_eV": 0.138, "is_clearly_below_other_sorts_of_order": true, "best_other_order_less_best_altermagnet_meV_per_magnetic_atom": 53}, "measured": ["Measured: ordered moment 3.71 μB (for Fe, roughly, at 5 K).", "Measured: ordered moment 3.71 μB (for Fe, 5 K, neutron powder diffraction)."], "ground_state": {"method": "r²SCAN+U", "program": "dft", "energy_above_hull_meV_per_atom": 31, "magnetic_order": "antiferromagnetic"}, "notes_on_the_results": {"notes": ["It is an altermagnet, of g-wave type. No translation or inversion takes one spin's atoms to the other's, but a glide reflection does. So the two spins' bands are split, with a sign that changes across four surfaces through Γ. Of the orders that were searched, the best that isn't an altermagnet lies 53 meV per Fe higher. That compares the best order of each sort on the structure and k-points of the search's rougher runs, and so leaves out what each gains by relaxing.", "The splittings leave out spin–orbit coupling, and are between each band and the same band of the other spin at its k-point. The largest splitting found in the top 1 eV of the filled states is 0.14 eV, between −0.99 and −0.85 eV from the valence top, at a point near k = (0.25, 0.13, 0.71). Bands are paired in order of energy, which understates a splitting where they cross. Here k is in the reciprocal axes of the conventional cell."]}}